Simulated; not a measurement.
{"formula": "CsLiZnS2", "space_group": "I-4m2", "property": "electric field gradients and quadrupole couplings", "method": {"name": "r²SCAN", "program": "dft", "known_error": "In our tests on 74 crystals, 83 quadrupole couplings of various elements lay typically 10% from the measured ones, and within 25% four times in five, though small ones can be far off."}, "notes": ["The gradients are for atoms at rest. Vzz is the tensor's principal value of largest size. A coupling is the size of eQVzz/h, for the isotope's tabulated quadrupole moment Q (Stone, IAEA, INDC(NDS)-0833, 2021).", "The remaining notes are on the crystal's structure and ground state.", "The gap in r²SCAN is typically 20 to 30% too narrow, by our tests."], "caution": "Some of these results are doubtful; see the notes after them.", "values": {"sites": {"Cs": {"Vzz_1e21_V_per_m2": -4.72, "asymmetry": 0.0, "isotope": "133Cs", "quadrupole_coupling_size_MHz": 0.391, "highest_NQR_line_MHz": 0.084}, "Li": {"Vzz_1e21_V_per_m2": -0.02, "asymmetry": 0.0, "isotope": "7Li", "quadrupole_coupling_size_MHz": 0.02, "highest_NQR_line_MHz": 0.01}, "Zn": {"Vzz_1e21_V_per_m2": 2.56, "asymmetry": 0.0, "Vzz_axis": "along c", "isotope": "67Zn", "quadrupole_coupling_size_MHz": 7.55, "highest_NQR_line_MHz": 2.27}, "S": {"Vzz_1e21_V_per_m2": 7.57, "asymmetry": 0.82, "isotope": "33S", "quadrupole_coupling_size_MHz": 12.7, "highest_NQR_line_MHz": 7.03}}}, "structure": {"cell": {"a": 4.045, "c": 14.157}, "sites": [["Cs", "2a", 0, 0, 0], ["Li", "2c", 0, 0.5, 0.25], ["Zn", "2d", 0, 0.5, 0.75], ["S", "4e", 0, 0, 0.3414]], "relaxed_in": "r²SCAN", "starting_structure": "a calculated one from the Materials Project"}, "ground_state": {"method": "r²SCAN", "program": "dft", "energy_above_hull_meV_per_atom": 0, "magnetic_order": "none"}, "notes_on_the_results": {"notes": ["Where the asymmetry is near 1, Vzz's sign and axis say little."]}, "run_times": {"this_property": ["r²SCAN single point with electric field gradients (5 atoms, 400 k-points): 5 s on 4 vCPUs (AMD EPYC)."]}}